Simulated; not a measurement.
{"formula": "Ca3Mg9Ag2", "space_group": "Immm", "property": "Bader charges", "method": {"name": "r²SCAN, with Bader's analysis of the density", "program": "our DFT code", "known_error": "In our tests on over 100 crystals, our DFT code's and VASP's mean charges of an element differed by 0.01 e in the median, and by about 0.3 e at most, in perchlorates, where our DFT code's match a calculation with all the electrons."}, "notes": ["Sites are numbered by element in the order of the structure's list, and are given only where an element's atoms differ by 0.05 e or more.", "A Bader charge is not an oxidation state: in a salt it's usually smaller, and in an alloy it also counts how the atoms share the space.", "Our own script averages the atoms' charges, and gives any maximum of the density on a bond between two like atoms of a non-metal or metalloid to those atoms.", "Electrons between the atoms, as in an electride, count as an atom's unless the density has a maximum there."], "values": {"mean_charges_e": {"Ca": 1.29, "Mg": 0.21, "Ag": -2.87}, "charges_of_unlike_sites_e": {"Ca1": 1.21, "Ca2": 1.32, "Mg1": 0.9, "Mg2": 0.56, "Mg3": -0.32}, "mean_basin_volumes_Å3": {"Ca": 16.8, "Mg": 23.0, "Ag": 47.8}}, "structure": {"cell": {"a": 4.959, "b": 11.358, "c": 12.549}, "sites": [["Ca", "2a", 0, 0, 0], ["Ca", "4i", 0, 0, 0.2972], ["Mg", "2d", 0.5, 0, 0.5], ["Mg", "8l", 0, 0.2791, 0.1299], ["Mg", "8l", 0, 0.3647, 0.3668], ["Ag", "4h", 0, 0.1612, 0.5]], "relaxed_in": "r²SCAN", "starting_structure": "a calculated one from the Alexandria database"}, "ground_state": {"method": "r²SCAN", "program": "our DFT code", "energy_above_hull_meV_per_atom": 84, "magnetic_order": "none"}, "run_times": {"this_property": ["Our DFT code, r²SCAN single point with Bader charges (14 atoms, 320 k-points): 11 s on 16 vCPUs (AMD EPYC)."]}}